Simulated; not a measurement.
{"formula": "AlCl3", "space_group": "C2/m", "property": "relaxed structure and ground state", "method": {"name": "BLYP", "program": "dft", "in_general": "The crystal is relaxed with density functional theory in a plane-wave PAW code, using BLYP, a GGA functional, with spin. DFT starts from a learned potential's guess (PET-MAD or PET-OMat) where that lies near the starting structure, and from the starting structure too where the guess goes far. A few collinear magnetic orders are tried wherever a moment survives, and the relaxation keeps the starting symmetry unless such an order lowers it. All this is at 0 K, for perfectly ordered crystals, without zero-point energy, spin–orbit coupling, a Hubbard U or long-range dispersion forces."}, "caution": "Some of these results are doubtful; see the notes after them.", "structure": {"cell": {"a": 6.135, "b": 10.626, "c": 10.768, "beta": 100.95}, "sites": [["Al", "4g", 0, 0.1667, 0], ["Cl", "4i", 0.1756, 0, 0.1276], ["Cl", "8j", 0.274, 0.1834, 0.8724]], "relaxed_in": "BLYP", "starting_structure": "a measured one from the Crystallography Open Database", "before_relaxation": {"space_group": "C2/m", "cell": {"a": 5.914, "b": 10.234, "c": 6.148, "beta": 108.25}, "sites": [["Al", "4g", 0, 0.1662, 0], ["Cl", "4i", 0.2147, 0, 0.2263], ["Cl", "8j", 0.2482, 0.1787, 0.7752]]}}, "values": {"volume_Å3_per_atom": 43.08, "density_g_per_cm3": 1.28, "formation_energy_eV_per_atom": -1.602, "band_gap_eV": 5.21, "least_direct_gap_eV": 5.34, "magnetic_order": "none"}, "measured": ["The calculation began from the structure of COD 1535669 (Zhurnal Neorganicheskoi Khimii 37, 266, 1992)."], "notes_on_the_results": {"notes": ["Relaxed AlCl₃: space group C2/m, 8 atoms in the primitive cell, 43.08 Å³ per atom, 1.28 g/cm³", "Neighbours: Al has 6 Cl at 2.37 Å [AlCl₆ octahedron, angles 83 to 96°]. Cl1 has 2 Al at 2.37 Å (97° apart). Cl2 has 2 Al at 2.37 Å (97° apart). The shortest Al–Al distance is 3.54 Å.", "The strongest bonds, judged by their lengths, form layers.", "DFT ends in this structure from a learned potential's guess, which lay near the starting structure.", "Formation energy: −1.602 eV per atom, from fcc Al (space group Fm-3m) and Cl₂ molecules.", "Magnetism: no moments survive from a start with parallel spins.", "Band gap (BLYP): 5.21 eV, indirect, from the zone-boundary point k = (0, 1, 0) to Γ. The least direct gap is 5.34 eV, at a point near k = (0.03, 0.04, 0.03). Here k is in the reciprocal axes of the conventional cell."], "on_the_method": {"caveats": ["Its layers, chains or molecules are all but unbound in this functional, so its volume probably depends on where the relaxation stopped."]}}, "run_times": {"this_calculation": ["BLYP single point (8 atoms, 60 k-points, spin-polarised): 4 s on 4 vCPUs (AMD EPYC).", "BLYP relaxation, 2 runs (8 atoms): 3 s (30 k-points, 2 steps) and 28 s (60 k-points, 29 steps) on 4 vCPUs (AMD EPYC).", "BLYP relaxation (8 atoms, 120 k-points, 2 steps): 4 s on 16 vCPUs (Intel Xeon).", "BLYP single point with band energies, 3 runs (8 atoms, 30 k-points): from 4 s (bands at 15 k-points) to 7 s (bands at 67 k-points) on 4 vCPUs (AMD EPYC), summing to 17 s.", "Together these used 4.5 vCPU-minutes."]}}